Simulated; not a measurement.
{"formula": "ZrO2", "space_group": "Pbca", "property": "elastic stiffness", "method": {"name": "r²SCAN, from the stresses under strains of about 1% with the atoms relaxed, at 0 K", "program": "dft", "known_error": "In our tests of r²SCAN on semiconductors and insulators without moments, the bulk modulus was typically 6% from the measured one (167 crystals), and the shear modulus 4%, mostly too high (57)."}, "notes": ["The constants are the independent ones, in Voigt's notation, with x along a and y in the plane of a and b.", "The first three moduli are a polycrystal's, as Hill's means of Reuss's and Voigt's bounds, and they give the sound speeds and the Debye temperature. The hydrostatic bulk modulus is a single crystal's, in the limit of zero pressure. The minimum conductivity is Cahill's estimate of what vibrations alone would carry in the same solid fully disordered, at high temperature, and isn't the crystal's.", "An elastically stable crystal can still have unstable vibrations.", "The remaining notes are on the crystal's structure and ground state.", "The gap in r²SCAN is typically 20 to 30% too narrow, by our tests."], "structure": {"cell": {"a": 5.099, "b": 10.092, "c": 5.27}, "sites": [["Zr", "8c", 0.247, 0.1155, 0.0342], ["O", "8c", 0.0022, 0.0222, 0.7388], ["O", "8c", 0.1277, 0.7104, 0.3742]], "relaxed_in": "r²SCAN", "starting_structure": "a calculated one from the Materials Project"}, "values": {"bulk_modulus_GPa": 225, "shear_modulus_GPa": 112, "young_modulus_GPa": 288, "poisson_ratio": 0.29, "elastically_stable": true, "elastic_constants_GPa": {"C11": 373, "C12": 131, "C13": 133, "C22": 367, "C23": 168, "C33": 432, "C44": 127, "C55": 99.0, "C66": 93.4}, "density_g_per_cm3": 6.04, "hydrostatic_bulk_modulus_GPa": 224, "bulk_modulus_bounds_GPa": [224, 226], "shear_modulus_bounds_GPa": [111, 113], "universal_anisotropy_index": 0.12, "bulk_over_shear_modulus": 2.01, "young_moduli_along_x_y_z_GPa": [311, 283, 339], "linear_compressibilities_along_x_y_z_per_TPa": [1.71, 1.58, 1.18], "longitudinal_sound_speed_km_per_s": 7.87, "transverse_sound_speed_km_per_s": 4.31, "mean_sound_speed_km_per_s": 4.8, "debye_temperature_K": 637, "minimum_lattice_thermal_conductivity_W_per_m_K": 1.8}, "measured": ["Measured on ZrO2 (phase not stated): Poisson's ratio 0.31 (engineering ceramic).", "Measured on ZrO2 (phase not stated): Poisson's ratio 0.3 (ceramic).", "Measured on ZrO2 (phase not stated): Young's modulus 205 GPa (298 K, typical structural ceramic).", "Measured on ZrO2 (phase not stated): Young's modulus 190 GPa (298 K).", "Measured on ZrO2 (phase not stated): Young's modulus 210 GPa (ceramic).", "Measured: bulk modulus 290 GPa (OI).", "Measured on ZrO2 (baddeleyite, P21/c): density 5.89 g/cm³ (specific gravity).", "Measured on ZrO2 (phase not stated): density 6.1 g/cm³ (ceramic, hot isostatically pressed).", "Measured on ZrO2 (baddeleyite, P21/c): density 5.82 g/cm³ (mineral).", "Measured on ZrO2 (phase not stated): longitudinal speed of sound 7020 m/s (ceramic, sample density 5.70 g/cm3).", "Measured on ZrO2 (phase not stated): shear modulus 95 GPa (ceramic, 298 K, dense, CaO-stabilised).", "Measured on ZrO2 (baddeleyite, P21/c): shear modulus 97 GPa.", "Measured on ZrO2 (phase not stated): transverse speed of sound 3660 m/s (ceramic, sample density 5.70 g/cm3)."], "ground_state": {"method": "r²SCAN", "program": "dft", "energy_above_hull_meV_per_atom": 13, "magnetic_order": "none"}, "notes_on_the_results": {"notes": ["The remaining notes are on the crystal's structure and ground state.", "The crystal lies 13 meV per atom above another structure of this formula, a measured one (COD 2300296) in space group P2_1/c."]}, "run_times": {"this_property": ["r²SCAN relaxation in a fixed cell for the elastic constants, 7 runs (24 atoms, 64 k-points): from 15 s (3 steps) to 46 s (6 steps) on 16 vCPUs (AMD EPYC), summing to 3.6 min."]}}